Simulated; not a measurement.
{"formula": "Pb4SeCl6", "space_group": "Cm", "property": "relaxed structure and formation energy", "method": {"name": "r²SCAN+rVV10", "program": "dft"}, "notes": ["A learned potential took the relaxation's first steps, and DFT finished it. No distortion of lower symmetry was looked for, except any that an order of spins or orbitals brings, so the crystal may be unstable against one.", "The values with spin–orbit coupling rest on a further run, with no atom moved. All the others leave it out. In our tests on four compounds of Pb, formation energies lay 0.12 eV per atom below measured enthalpies on average without the coupling, and 0.03 below with it.", "The hull is built from a list of measured and predicted phases of these elements, in the same method. Most of those were relaxed by a learned potential and then loosely by DFT, which in a few left the potential's cell as it was.", "Without spin–orbit coupling, which lowers free atoms of Tl, Pb, Bi and Po, the cohesive energy is too high.", "A label such as Pb1 counts that element's sites, in the structure's order.", "The formation energy is relative to fcc Pb, trigonal Se and Cl₂ molecules.", "Our list of phases has no other structure of this formula, so none was compared.", "Without spin–orbit coupling, the gap in r²SCAN+rVV10 of a halide of Tl or Pb is typically about 10% too narrow.", "With spin–orbit coupling a gap in r²SCAN+rVV10 is usually too narrow, so it needn't be nearer the real one than the gap without."], "caution": "Some of these results are doubtful; see the notes after them.", "values": {"formation_energy_eV_per_atom": -1.292, "energy_above_hull_meV_per_atom": 28, "cohesive_energy_eV_per_atom": 3.38, "band_gap_eV": 2.45, "gap_is_direct": false, "least_direct_gap_eV": 2.48, "density_g_per_cm3": 6.34, "volume_Å3_per_atom": 26.69, "magnetic_order": "none", "formation_energy_with_spin_orbit_eV_per_atom": -1.188, "band_gap_with_spin_orbit_eV": 1.94, "least_direct_gap_with_spin_orbit_eV": 2.08, "dimensions_of_bonding": 3, "is_polar": true, "nearest_neighbours_Å": {"Pb–Cl": 2.85, "Pb–Se": 2.87}, "neighbours": {"Pb1": "6 Cl (2 at 2.85 to 2.93 and 4 at 3.38 to 3.46 Å) and 2 Se at 2.87 Å", "Pb2": "8 Cl at 2.88 to 3.28 Å", "Pb3": "6 Cl at 2.89 to 3.10 Å and 1 Se at 2.93 Å", "Pb4": "7 Cl at 2.87 to 3.24 Å and 1 Se at 3.11 Å [1 more Cl at 3.56 Å]", "Se": "4 Pb (2 at 2.87, 1 at 2.93 and 1 at 3.11 Å)", "Cl1": "5 Pb (1 at 3.03, 2 at 3.05 and 2 at 3.24 Å)", "Cl2 and Cl5": "4 Pb at 2.85 to 3.10 Å", "Cl3": "5 Pb (1 at 3.09, 2 at 3.13 and 2 at 3.38 Å)", "Cl4": "5 Pb (2 at 2.94, 1 at 3.10 and 2 at 3.46 Å)", "Cl6": "4 Pb (2 at 2.89 and 2 at 3.28 Å, the nearest two 96° apart)"}, "lowest_mixture_of_other_formulas": [{"formula": "PbCl2", "space_group": "Pnma", "share_of_atoms": 0.818, "formation_energy_eV_per_atom": -1.464, "structure_is_from": "the Materials Project"}, {"formula": "PbSe", "space_group": "Fm-3m", "share_of_atoms": 0.182, "formation_energy_eV_per_atom": -0.669, "structure_is_from": "the Materials Project"}], "energy_above_that_mixture_meV_per_atom": 28}, "structure": {"cell": {"a": 17.168, "b": 4.293, "c": 9.289, "beta": 120.96}, "sites": [["Pb", "2a", 0, 0, 0], ["Pb", "2a", 0.2553, 0, 0.5071], ["Pb", "2a", 0.4927, 0, 0.4761], ["Pb", "2a", 0.724, 0, -0.0348], ["Se", "2a", 0.5148, 0, 0.8107], ["Cl", "2a", 0.1367, 0, 0.6611], ["Cl", "2a", 0.1964, 0, 0.1392], ["Cl", "2a", 0.378, 0, 0.0889], ["Cl", "2a", 0.6219, 0, 0.3352], ["Cl", "2a", 0.8123, 0, 0.7466], ["Cl", "2a", 0.866, 0, 0.4105]], "relaxed_in": "r²SCAN+rVV10", "before_relaxation": {"source": "a calculated one from the Alexandria database", "space_group": "Cm", "cell": {"a": 17.674, "b": 4.36, "c": 9.567, "beta": 120.72}, "sites": [["Pb", "2a", 0, 0, 0], ["Pb", "2a", 0.2364, 0, 0.5228], ["Pb", "2a", 0.4878, 0, 0.4988], ["Pb", "2a", 0.7342, 0, 0.0047], ["Se", "2a", 0.526, 0, 0.8352], ["Cl", "2a", 0.1324, 0, 0.674], ["Cl", "2a", 0.1953, 0, 0.1638], ["Cl", "2a", 0.3728, 0, 0.1077], ["Cl", "2a", 0.6133, 0, 0.351], ["Cl", "2a", 0.8112, 0, 0.7622], ["Cl", "2a", 0.8678, 0, 0.4341]]}}, "notes_on_the_results": {"notes": ["The crystal's relaxation moved far from the starting structure.", "Through its 0 to 2 Se and 6 to 8 Cl, each Pb shares faces with 1 to 4 Pb, edges with 4 to 7 Pb, and corners with 8 Pb.", "No moments survive from a start with parallel spins.", "The band gap is indirect, from a point near k = (0.45, 0.1, −0.6) to the zone-boundary point k = (0, 0, 0.5). At their nearest, the two edges' k-points lie 0.22 Å⁻¹ apart. The least direct gap lies at the zone-boundary point k = (0, 0, 0.5). Here k is in the reciprocal axes of the conventional cell."], "on_the_method": {"known_error": "On compounds with a large volume per atom in our tests, it missed measured formation enthalpies by 0.06 eV per atom and volumes by 1.7% on average. Its competing phases and elements may have used any of our builds. Put on one zero, their energies agreed within 0.13 meV per atom in nine of ten, but about one magnetic run in fifty ended in another state."}}, "run_times": {"relaxation_and_ground_state": ["The learned potential PET-MAD, first guess at the structure, which DFT may not use (11 atoms): 15 s on 4 vCPUs (AMD EPYC).", "r²SCAN+rVV10 single point, 2 runs (11 atoms): 13 s (24 k-points) and 23 s (36 k-points, spin-polarised) on 4 vCPUs (Intel Xeon).", "r²SCAN+rVV10 relaxation, 2 runs (11 atoms): 11 s (135 k-points, 2 steps) and 16 s (36 k-points, 9 steps) on 16 vCPUs (Intel Xeon).", "r²SCAN+rVV10 single point with band energies (11 atoms, 40 k-points, bands at 87 k-points): 12 s on 16 vCPUs (AMD EPYC).", "r²SCAN+rVV10 single point with band energies (11 atoms, 40 k-points, bands at 32 k-points): 34 s on 4 vCPUs (Intel Xeon).", "r²SCAN+rVV10+SOC single point with band energies, 2 runs (11 atoms, 24 k-points): 8 s (bands at 10 k-points) and 10 s (with a search for the band edges over many further k-points) on 16 vCPUs (AMD EPYC).", "Together these used 21 vCPU-minutes."]}}